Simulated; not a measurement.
{"formula": "Cu[B(OH)4]Cl", "space_group": "P4/n", "property": "Bader charges", "method": {"name": "r²SCAN+U (U = 3 eV on Cu), with Bader's analysis of the density", "program": "our DFT code", "known_error": "In our tests on over 100 crystals, our DFT code's and VASP's mean charges of an element differed by 0.01 e in the median, and by about 0.3 e at most, in perchlorates, where our DFT code's match a calculation with all the electrons."}, "notes": ["A Bader charge is not an oxidation state: in a salt it's usually smaller, and in an alloy it also counts how the atoms share the space.", "Our own script averages the atoms' charges, and gives any maximum of the density on a bond between two like atoms of a non-metal or metalloid to those atoms.", "The remaining notes are on the crystal's structure and ground state.", "In our tests on ten oxides and oxychlorides of divalent Cu, the gap in r²SCAN with a U missed measured ones by 0.4 eV on average, and was from 1.0 too narrow to 0.4 too wide.", "r²SCAN+U can choose the wrong magnetic order, or give one to a crystal that really has none."], "values": {"mean_charges_e": {"Cu": 1.31, "H": 0.62, "B": 2.45, "O": -1.37, "Cl": -0.74}, "mean_basin_volumes_Å3": {"Cu": 9.7, "H": 2.2, "B": 1.1, "O": 13.9, "Cl": 30.5}}, "structure": {"origin_choice": 2, "cell": {"a": 6.151, "c": 5.623}, "sites": [["Cu", "2c", 0.25, 0.25, 0.1257], ["H", "8g", 0.0665, 0.5936, 0.2467], ["B", "2a", 0.25, 0.75, 0], ["O", "8g", 0.0634, 0.8047, 0.8487], ["Cl", "2c", 0.25, 0.25, 0.6442]], "relaxed_in": "r²SCAN+U (U = 3 eV on Cu)", "starting_structure": "a measured one from the Crystallography Open Database"}, "ground_state": {"method": "r²SCAN+U", "program": "our DFT code", "energy_above_hull_meV_per_atom": 1, "magnetic_order": "antiferromagnetic"}, "run_times": {"this_property": ["Our DFT code, r²SCAN+U single point with Bader charges (44 atoms, 108 k-points, spin-polarised): 56 s on 16 vCPUs (AMD EPYC)."]}}